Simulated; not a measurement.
{"formula": "MgTi4Se8", "space_group": "R-3m", "property": "magnetic ground state among collinear orders", "method": {"name": "r²SCAN", "program": "dft", "known_error": "On metals with no moment on V to Ni or in an f shell in our tests, it told rightly whether a magnet has a net moment or is an antiferromagnet in 4 of 7, gave moments to 7 of 18 that have no magnetic order, and made weak magnets' moments several times too large. Its competing phases and elements may have used any of our builds. Put on one zero, their energies agreed within 0.13 meV per atom in nine of ten, but about one magnetic run in fifty ended in another state."}, "notes": ["The moments are spins alone, and a site's is that within a sphere whose radius is about 0.4 of its atom's shortest bond.", "A label such as Ti1 counts that element's sites, in the structure's order.", "The polarisation is averaged over about 0.1 eV.", "Without a U, r²SCAN can turn an insulating sulfide or selenide with moments into a metal, as r²SCAN did GaV₄S₈ in our tests, though most such metals had no gap in HSE06 either.", "r²SCAN can give a metal moments that are too large, or that the real one lacks, and can choose the wrong order."], "caution": "Some of these results are doubtful; see the notes after them.", "structure": {"cell": {"a": 7.2, "c": 19.447}, "sites": [["Mg", "3a", 0, 0, 0], ["Ti", "3b", 0, 0, 0.5], ["Ti", "9d", 0.5, 0, 0.5], ["Se", "6c", 0, 0, 0.2437], ["Se", "18h", 0.1662, 0.8338, 0.5789]], "relaxed_in": "r²SCAN", "starting_structure": "a calculated one, made by putting other elements into a structure from the Materials Project or the Crystallography Open Database and relaxing it with the learned potential PET-OMat"}, "values": {"magnetic_order": "ferromagnetic", "kind_of_order_is_decided_in_this_method": true, "net_moment_μB_per_formula_unit": 1.8, "magnetisation_T": 0.072, "site_moments_μB": {"Ti1": 0.63, "Ti2": 0.31, "Se1": -0.03}, "spin_polarisation_at_fermi_level_percent": 63, "list_of_orders": [{"order": "spins opposed in none of the Ti1–Ti2 pairs at 6.24 Å and all at 6.81 Å", "energy_meV_per_magnetic_atom": -7.3}, {"order": "parallel spins", "energy_meV_per_magnetic_atom": 0}, {"order": "spins opposed in all of the Ti1–Ti2 pairs at 6.24 Å and none at 6.81 Å (0.2 to 0.5 μB on only half of the Ti)", "energy_meV_per_magnetic_atom": 30}, {"order": "spins opposed in all of the Ti1–Ti2 pairs at 6.24 Å and all at 6.81 Å (0.3 μB on only half of the Ti)", "energy_meV_per_magnetic_atom": 35}]}, "ground_state": {"method": "r²SCAN", "program": "dft", "energy_above_hull_meV_per_atom": 20}, "notes_on_the_results": {"notes": ["By their coarse meshes of k-points, the list's energies can be several meV off.", "Another structure of this formula, one from Alexandria in space group C2/m, lies 17 meV per atom below the crystal.", "This is the lowest state found from nine collinear starts. The list's distances and energies, per magnetic atom, are from rougher runs with fewer k-points, on the structure relaxed from parallel spins. With the full k-points, and relaxed only where that promised a gain, the best other state lies 4.2 meV per magnetic atom higher. The list leaves out the state without moments, which lies at +73. The atoms that count as magnetic here are 1/4 of the Ti.", "It isn't a half-metal: the minority spin has a gap of 0.22 eV, but the Fermi level lies 0.14 eV above it."]}}